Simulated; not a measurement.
{"material": "amorphous SiO₂/largely crystalline HfO₂ with an oxide layer of 75% Ti and 25% Tb", "family": "dipole layers between amorphous silica and largely crystalline hafnia", "design": {"dopant": "Tb", "codopant": "Ti", "share": 75}, "added_cations_1e14_per_cm2": {"Tb": 1.81, "Ti": 5.44}, "method": "Learned potentials made this structure. NEP89 quenched the two films, and PET-MAD relaxed them, and then, with every mass set to 25 u, melted the middle of the stack at 5000 K, held it at 3200 K for 4.5 ps, cooled it to 1400 K in 9 ps and then to 100 K, and relaxed it. r²SCAN in our DFT code at 500 eV (PAW, Γ point, dipole correction) then relaxed it for up to 12 steps, towards 0.12 eV/Å. Atoms tagged 0 stayed where the potentials put them, and those tagged 2 moved as one body. The undoped stacks' and crystalline oxides' values were calculated beforehand in our DFT code, with the same PAW files. A threshold shift is the vacuum step of a blank, which is the same stack with a layer of HfO₂, less this stack's. The learned potential is poor for open 4f shells, so it melted Y in place of Tb, and only the DFT relaxation tells the two apart. There Tb is trivalent, with its 4f electrons held in the core, so their levels are left out of the gap.", "check_against_measurements": "This method missed its check: for six elements, differences between mean shifts were 0.32 V off, where 0.25 was allowed and predicting no change gives 0.44. That supports a large change's direction, and not its size. The other quantities are unchecked. No measured shift was compared for Tb. Measured with Ti alone, in other stacks: about +0.25 V for 1 nm of its oxide (Maeng et al., Applied Physics Letters 96, 082905, 2010).", "limits": "There is no silicon channel, gate metal or fixed charge, and the layer was put at the interface by hand. The potentials have no explicit long-range electrostatics. PET-MAD's energies favour large dipoles more than r²SCAN's do, so it probably exaggerates differences between layers. The slab's free faces can set its gap. The melt's height is fixed by an assumed volume for each oxide, which the added thickness mostly repeats.", "note": "This is one small glass. Its step scatters from glass to glass by 0.6 to 1.2 V, depending on the layer, so only the mean of many is a prediction. A state's shares are as our DFT code divides it among the atoms, and another division would give other shares.", "caution": "Some of these results are doubtful; see the notes after them.", "zero_of_the_shifts": "The blank only adds HfO₂ to HfO₂, which should shift nothing, yet its vacuum step lies 0.26 ± 0.05 V from that of the stack with no layer, for an unknown cause. So the zero of these shifts is unsure by about that much, and those from the blank were mostly more negative than the measured ones. This layer's mean shift is negative from the blank and positive from the stack with no layer, so the calculation doesn't show which way it moves a threshold.", "threshold_shift_of_all_cells_V": {"mean": -0.127, "standard_error": 0.06, "cells": 128, "mean_from_the_stack_with_no_layer": 0.138}, "r2SCAN": {"vacuum_step_hafnia_less_silica_eV": -1.48, "slab_gap_eV": 3.71, "highest_filled_state_shares": {"Si": 0.0, "O": 0.95, "Hf": 0.04, "Tb": 0.0, "Ti": 0.01}, "lowest_empty_state_shares": {"Si": 0.01, "O": 0.22, "Hf": 0.04, "Tb": 0.0, "Ti": 0.72}, "threshold_shift_V": -0.136, "largest_force_left_eV_per_angstrom": 0.05, "dopants": {"Tb": {"effective_coordination_number": 5.0, "oxygen_bond_angstrom": 2.25, "share_of_its_oxygens_on_Si": 0.1, "share_of_its_oxygens_on_Hf": 0.6}, "Ti": {"effective_coordination_number": 4.18, "oxygen_bond_angstrom": 1.844, "share_of_its_oxygens_on_Si": 0.46, "share_of_its_oxygens_on_Hf": 0.5}}, "Si_O_Si_bridges": 41, "oxygens_on_one_Si": 15, "O_O_bonds": 0}, "structure_from_the_learned_potentials": {"cell_angstrom": [10.5, 10.5, 29.0], "elements": "Si O Si O O O O O O Si O O O O Si Si O Si O Si O O O O Si O Si Si O O Si O O Si Si Si O O O Si O Si O O O Si Si Si Si O O O O O O O O O O O Si Si O O Si O O Si O O O O Hf O O O O O O O O O O O Hf Hf Hf O Hf O O O O O Hf Hf O O Hf O Hf O O O Hf O O O O Hf Hf O O Hf O O O O Hf Hf O O Hf Hf O O Hf O O Hf O O O Hf Hf O O O Hf O Hf O Hf O O O O Tb Tb O O O O O O O Ti O Ti O O Ti O Ti O Ti Ti", "tags": "11101010110010101110000110000110000010011010110111100110111000100001110011112122211211121222111221212222121122212221211121121112211112211221222211111111111111111111111", "positions_angstrom": [[5.118, 8.39, 11.764], [9.438, 2.41, 10.516], [2.184, 0.147, 9.814], [9.895, 1.526, 6.173], [3.091, 2.78, 12.524], [2.95, 8.216, 5.451], [3.564, 8.292, 12.19], [3.954, 6.67, 8.876], [7.817, 10.064, 14.258], [8.005, 1.73, 10.637], [7.539, 0.433, 5.405], [5.524, 9.154, 5.376], [0.476, 8.083, 12.186], [8.316, 4.594, 7.817], [7.579, 9.226, 17.986], [4.426, 3.384, 8.699], [4.975, 3.989, 13.951], [7.229, 4.275, 9.025], [2.085, 5.769, 12.118], [0.412, 2.685, 6.716], [1.203, 8.597, 7.362], [1.874, 0.763, 8.341], [1.94, 2.366, 6.3], [7.349, 5.508, 10.07], [7.278, 6.255, 11.494], [10.326, 4.081, 6.151], [7.068, 9.426, 5.846], [8.041, 10.284, 8.446], [0.317, 2.795, 8.345], [5.117, 8.779, 10.175], [1.157, 5.161, 10.918], [9.375, 7.399, 7.397], [2.1, 6.208, 6.946], [9.219, 7.242, 5.779], [4.06, 9.236, 6.106], [2.875, 1.327, 7.151], [1.219, 3.566, 10.686], [3.12, 4.274, 8.371], [8.546, 5.795, 5.454], [4.016, 2.042, 11.424], [7.806, 1.571, 12.232], [1.636, 7.568, 6.173], [5.834, 6.94, 11.783], [5.764, 4.244, 8.346], [7.148, 2.883, 9.884], [3.451, 3.313, 14.019], [8.265, 1.59, 6.282], [3.969, 8.324, 9.114], [9.94, 7.379, 11.142], [4.419, 3.105, 10.285], [7.8, 0.18, 10.016], [0.289, 7.352, 5.246], [3.415, 0.221, 6.107], [8.364, 7.48, 11.52], [2.57, 9.062, 9.644], [9.588, 9.929, 8.11], [6.027, 1.409, 14.863], [0.872, 0.871, 10.461], [7.736, 8.778, 16.382], [7.849, 1.303, 7.86], [10.303, 8.498, 8.16], [2.657, 5.803, 8.42], [1.526, 5.929, 9.532], [7.112, 9.356, 7.478], [8.732, 4.411, 6.273], [4.313, 8.902, 7.657], [8.168, 8.371, 5.245], [0.399, 2.374, 9.924], [3.402, 0.771, 10.637], [10.265, 8.066, 9.712], [4.19, 2.051, 7.796], [7.878, 3.098, 5.78], [4.583, 9.321, 18.206], [2.5, 4.428, 14.613], [0.728, 5.871, 20.089], [0.62, 8.308, 19.262], [0.731, 4.203, 23.754], [1.174, 0.519, 17.594], [4.232, 4.204, 23.754], [0.732, 9.452, 23.755], [9.484, 1.794, 21.745], [4.236, 0.257, 19.963], [0.286, 4.34, 16.37], [7.732, 9.451, 23.754], [6.822, 3.83, 17.514], [0.1, 2.539, 17.186], [5.839, 6.658, 19.614], [4.234, 9.452, 23.754], [2.361, 7.189, 19.43], [5.983, 9.769, 21.935], [5.981, 1.796, 21.745], [9.484, 9.769, 21.934], [10.152, 1.851, 19.045], [4.033, 5.596, 20.066], [6.315, 8.712, 14.953], [2.482, 8.302, 23.325], [4.229, 7.012, 23.692], [4.67, 3.564, 16.702], [9.483, 3.052, 23.327], [9.222, 6.374, 17.715], [4.233, 5.637, 22.224], [7.735, 4.202, 23.755], [7.735, 7.01, 23.695], [4.234, 1.762, 23.701], [2.593, 1.393, 19.19], [2.482, 4.521, 21.936], [2.51, 5.912, 17.853], [9.752, 1.583, 15.683], [9.484, 4.516, 21.932], [5.983, 3.052, 23.328], [9.484, 8.301, 23.326], [7.847, 1.039, 20.161], [0.733, 7.01, 23.699], [4.234, 0.39, 22.229], [2.477, 7.048, 21.741], [4.19, 2.74, 19.496], [0.734, 1.761, 23.7], [3.375, 1.94, 14.98], [9.551, 6.92, 19.561], [10.313, 10.159, 18.888], [2.484, 1.799, 21.746], [5.625, 5.308, 18.145], [8.781, 2.817, 19.985], [2.483, 3.054, 23.329], [1.14, 0.332, 20.201], [2.02, 3.052, 18.136], [3.698, 4.338, 18.367], [5.984, 4.519, 21.936], [5.984, 7.045, 21.743], [5.925, 1.512, 19.527], [7.751, 5.982, 20.116], [6.315, 7.976, 18.196], [6.909, 3.362, 19.564], [7.734, 0.387, 22.227], [0.732, 5.639, 22.225], [5.252, 1.399, 12.201], [8.602, 8.756, 19.214], [7.733, 1.76, 23.697], [0.734, 0.389, 22.228], [4.819, 9.366, 16.037], [7.735, 5.636, 22.225], [9.486, 7.044, 21.743], [5.983, 8.302, 23.325], [2.484, 9.773, 21.937], [7.423, 5.217, 12.743], [6.302, 1.942, 17.505], [2.728, 8.57, 17.722], [2.248, 9.744, 15.984], [1.692, 5.955, 15.736], [2.267, 7.787, 14.584], [5.956, 6.792, 14.669], [5.835, 9.34, 12.908], [3.783, 0.722, 17.488], [0.134, 9.484, 15.523], [7.492, 4.646, 15.687], [6.398, 10.261, 18.522], [9.127, 10.343, 15.646], [4.237, 8.035, 19.72], [6.37, 5.108, 14.214], [10.077, 6.42, 15.102], [10.166, 5.754, 11.173], [4.793, 1.769, 16.185], [8.771, 10.492, 17.562], [6.569, 0.738, 13.242], [8.844, 3.589, 17.908], [9.272, 5.396, 16.205], [2.085, 7.484, 12.806]]}, "structure_after_r2SCAN": {"cell_angstrom": [10.5, 10.5, 29.0], "elements": "Si O Si O O O O O O Si O O O O Si Si O Si O Si O O O O Si O Si Si O O Si O O Si Si Si O O O Si O Si O O O Si Si Si Si O O O O O O O O O O O Si Si O O Si O O Si O O O O Hf O O O O O O O O O O O Hf Hf Hf O Hf O O O O O Hf Hf O O Hf O Hf O O O Hf O O O O Hf Hf O O Hf O O O O Hf Hf O O Hf Hf O O Hf O O Hf O O O Hf Hf O O O Hf O Hf O Hf O O O O Tb Tb O O O O O O O Ti O Ti O O Ti O Ti O Ti Ti", "tags": "11101010110010101110000110000110000010011010110111100110111000100001110011112122211211121222111221212222121122212221211121121112211112211221222211111111111111111111111", "positions_angstrom": [[5.082, 8.198, 11.71], [9.449, 2.324, 10.5], [2.194, 0.102, 9.792], [9.895, 1.526, 6.173], [3.186, 2.546, 12.518], [2.95, 8.216, 5.451], [3.53, 8.082, 12.121], [3.954, 6.67, 8.876], [7.89, 9.677, 14.143], [8.005, 1.685, 10.666], [7.539, 0.433, 5.405], [5.524, 9.154, 5.376], [0.446, 7.944, 12.191], [8.316, 4.594, 7.817], [7.573, 8.734, 17.913], [4.426, 3.384, 8.699], [5.133, 3.598, 13.937], [7.236, 4.236, 9.017], [2.008, 5.585, 12.151], [0.412, 2.685, 6.716], [1.203, 8.597, 7.362], [1.874, 0.763, 8.341], [1.94, 2.366, 6.3], [7.383, 5.482, 10.025], [7.284, 6.14, 11.479], [10.326, 4.081, 6.151], [7.068, 9.426, 5.846], [8.041, 10.284, 8.446], [0.317, 2.795, 8.345], [5.125, 8.711, 10.167], [1.116, 5.074, 10.883], [9.375, 7.399, 7.397], [2.1, 6.208, 6.946], [9.219, 7.242, 5.779], [4.06, 9.236, 6.106], [2.875, 1.327, 7.151], [1.226, 3.488, 10.669], [3.12, 4.274, 8.371], [8.546, 5.795, 5.454], [4.125, 1.903, 11.374], [7.878, 1.457, 12.27], [1.636, 7.568, 6.173], [5.801, 6.753, 11.725], [5.764, 4.244, 8.346], [7.164, 2.863, 9.918], [3.582, 2.992, 14.03], [8.265, 1.59, 6.282], [3.966, 8.309, 9.101], [9.906, 7.302, 11.113], [4.446, 3.048, 10.279], [7.775, 0.15, 10.015], [0.289, 7.352, 5.246], [3.415, 0.221, 6.107], [8.337, 7.395, 11.543], [2.555, 9.014, 9.628], [9.588, 9.929, 8.11], [6.034, 0.88, 14.8], [0.892, 0.808, 10.464], [7.691, 8.347, 16.291], [7.849, 1.303, 7.86], [10.303, 8.498, 8.16], [2.657, 5.803, 8.42], [1.546, 5.909, 9.554], [7.112, 9.356, 7.478], [8.732, 4.411, 6.273], [4.313, 8.902, 7.657], [8.168, 8.371, 5.245], [0.406, 2.303, 9.906], [3.459, 0.689, 10.554], [10.239, 8.051, 9.714], [4.19, 2.051, 7.796], [7.878, 3.098, 5.78], [4.572, 8.784, 18.152], [2.695, 4.146, 14.646], [0.723, 5.307, 20.013], [0.632, 7.751, 19.198], [0.726, 3.619, 23.672], [1.224, 0.052, 17.544], [4.228, 3.619, 23.672], [0.728, 8.868, 23.672], [9.48, 1.21, 21.662], [4.218, -0.289, 19.887], [0.339, 3.854, 16.255], [7.728, 8.867, 23.671], [6.856, 3.318, 17.429], [0.143, 2.077, 17.136], [5.854, 6.122, 19.532], [4.229, 8.868, 23.672], [2.358, 6.639, 19.377], [5.979, 9.185, 21.852], [5.976, 1.212, 21.663], [9.479, 9.184, 21.851], [10.175, 1.309, 18.972], [4.058, 5.037, 19.998], [6.311, 8.395, 14.85], [2.477, 7.717, 23.243], [4.225, 6.428, 23.61], [4.721, 3.043, 16.67], [9.479, 2.468, 23.245], [9.296, 5.855, 17.616], [4.228, 5.053, 22.142], [7.73, 3.618, 23.673], [7.73, 6.426, 23.612], [4.23, 1.178, 23.619], [2.582, 0.878, 19.159], [2.478, 3.937, 21.854], [2.531, 5.383, 17.81], [9.837, 1.077, 15.643], [9.479, 3.932, 21.85], [5.978, 2.467, 23.246], [9.479, 7.717, 23.243], [7.837, 0.489, 20.084], [0.728, 6.426, 23.616], [4.23, -0.194, 22.146], [2.472, 6.463, 21.658], [4.201, 2.211, 19.442], [0.729, 1.177, 23.618], [3.447, 1.592, 14.931], [9.556, 6.377, 19.476], [10.359, 9.61, 18.741], [2.48, 1.215, 21.664], [5.662, 4.79, 18.068], [8.794, 2.245, 19.908], [2.478, 2.469, 23.247], [1.118, -0.24, 20.12], [2.034, 2.547, 18.107], [3.726, 3.805, 18.304], [5.98, 3.935, 21.854], [5.979, 6.461, 21.66], [5.925, 0.992, 19.444], [7.759, 5.437, 20.026], [6.322, 7.466, 18.133], [6.927, 2.823, 19.47], [7.73, -0.197, 22.145], [0.728, 5.054, 22.142], [5.376, 1.198, 12.083], [8.623, 8.216, 19.094], [7.728, 1.176, 23.614], [0.73, -0.195, 22.146], [4.802, 8.936, 15.966], [7.73, 5.052, 22.143], [9.482, 6.46, 21.66], [5.978, 7.718, 23.242], [2.479, 9.189, 21.855], [7.465, 5.034, 12.664], [6.342, 1.422, 17.413], [2.72, 8.058, 17.636], [2.282, 9.328, 15.931], [1.703, 5.604, 15.717], [2.271, 7.461, 14.554], [6.005, 6.461, 14.606], [5.805, 9.111, 12.859], [3.785, 0.225, 17.439], [0.11, 8.93, 15.654], [7.527, 4.198, 15.615], [6.376, 9.745, 18.453], [9.142, 9.873, 15.605], [4.232, 7.479, 19.64], [6.465, 4.791, 14.158], [10.083, 5.943, 14.979], [10.121, 5.674, 11.085], [4.814, 1.24, 16.155], [8.742, 10.023, 17.517], [6.658, 0.437, 13.152], [8.879, 3.066, 17.832], [9.318, 4.896, 16.088], [2.046, 7.292, 12.781]]}, "notes_on_the_results": {"known_limit": "Where our DFT code holds a lanthanide's 4f shell in the core, it uses pslibrary's PAW files with an added f projector. That projector was set by agreement with VASP, so a repeat in VASP isn't wholly independent. "}, "run_times": ["melt and quench of 2 cells with the learned potential PET-MAD, 64 runs (167 atoms): 2,082 to 5,155 s each on 4 vCPUs (AMD EPYC, Intel Xeon).", "r²SCAN relaxation in our DFT code, 128 runs (167 atoms): 120 to 1,335 s each on 16 vCPUs (AMD EPYC, Intel Xeon).", "HSE06 single point in our DFT code, 4 runs (167 atoms): 457 to 1,070 s each on 16 vCPUs (AMD EPYC, Intel Xeon)."]}